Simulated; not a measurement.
{"material": "P-6m2 NbN(10-12) on Fm-3m ScSb(100)", "family": "joints between two conductors", "design": {"substrate": "ScSb", "film": "NbN P-6m2", "fit": 1}, "method": "One abrupt interface between two stoichiometric slabs in vacuum, at 0 K, with the film strained to the substrate. Indices are on the axes of each space group's standard setting. Each crystal was relaxed beforehand in r²SCAN+rVV10 in VASP. The learned potential PET-MAD ranked its faces and endings, and with D3 chose the arrangement, and but for magnetic metals and some other magnets set the film's thinning and inner displacements and each slab's far face, which DFT holds as they are. r²SCAN+rVV10 in our DFT code (PAW, 480 eV, dipole correction) relaxed up to 6 Å on each side of the interface, and the same atoms of each slab alone, for up to three pairs of endings. The values are those of the pair with the highest work of separation less the cost of its two cuts, which is the potential's less what the bare slabs gain in DFT.", "check_against_measurements": {"summary": "The works were compared with published values for 30 pairs. The 6 pairs of solid elements, whose values rest on estimated surface energies, were 0.27 J/m² off (root mean square), but the 24 of a metal on a carbide, nitride or boride, mostly measured as liquid drops and then raised by 28% (the median by which the solid metals' calculated surface energies exceed their liquids' measured surface tensions), were 1.3 J/m² too high on average, and their differences hardly beat predicting none (1.15 against 1.26 J/m²). The work functions of 41 faces, nearly all of elements, were 0.31 eV off, and 0.11 eV too low on average. Works between other compounds, and the distance, are unchecked. About a fifth of the library was added after this comparison: most of its magnets, ordered alloys and semimetals, every crystal of over 24 atoms, and those with Pr, Nd or a noble gas.", "properties": {"work of separation": {"bar": "missed, with an error in a change of 1.18 J/m², against a bar of 0.45 and 1.44 for predicting no change", "least_change_taken_as_resolved": "1.45 J/m²"}, "contact potential": {"bar": "missed, with an error in a change of 0.41 eV, against a bar of 0.30 and 0.82 for predicting no change", "least_change_taken_as_resolved": "0.45 eV"}}}, "warnings": ["Nothing tests how far the two crystals would react in time, or whether this interface could be grown. Other faces, endings or oxygen contents can give very different values."], "caution": "Some of these results are doubtful; see the notes after them.", "substrate": {"formula": "ScSb", "space_group": "Fm-3m", "lattice_lengths_A": [5.872, 5.872, 5.872], "face": "(100)", "cells_in_the_ending": 1, "outer_planes_before_relaxing": "ScSb, ScSb at 2.9 Å", "on_the_relaxed_bare_face": "each element's outermost atom lies at a depth of 0.0 Å for Sb and 0.3 Å for Sc", "bare_work_function_eV": 4.26}, "film": {"formula": "NbN", "space_group": "P-6m2", "lattice_lengths_A": [2.948, 2.948, 2.873], "face": "(10-12)", "cells_in_the_ending": 1, "outer_planes_before_relaxing": "N, Nb at 0.4 Å, N at 1.3 Å, Nb at 1.7 Å", "on_the_relaxed_bare_face": "each element's outermost atom lies at a depth of 0.0 Å for N and 0.3 Å for Nb", "note": "The lattice lengths are the unstrained crystal's, and the bare levels the strained film's.", "bare_work_function_eV": 4.13}, "fit": "2 cells of NbN(10-12) on 2 of ScSb(100), with [1-210] along [001], in 34.5 Å² and 56 atoms; the film is strained by +0.2% and −0.4% in the plane and +0.1% along its normal", "values": {"work_of_separation_J_per_m2": 3.01, "shortest_distance_across_A": 2.15, "contact_potential_eV": -0.13}, "standard_errors": {}, "definitions": {"work_of_separation_J_per_m2": "The energy to part the interface into two relaxed slabs, with the film still strained.", "shortest_distance_across_A": "The shortest distance between an atom of the substrate and one of the film.", "contact_potential_eV": "The film's work function less the substrate's, on the bare faces that join."}, "search": ["the learned potential PET-MAD, with D3's dispersion, relaxed 32 placings of 2 pairs of endings, and has a work of separation of 3.43 J/m² for this one", "ScSb ends, before relaxing and in one cell of its face, in ScSb, ScSb at 2.9 Å", "NbN ends, before relaxing and in one cell of its face, in N, Nb at 0.4 Å, N at 1.3 Å, Nb at 1.7 Å"], "other_endings": ["in the same DFT with NbN ending in Nb, N at 0.8 Å, Nb at 1.3 Å, N at 2.1 Å, which ranks 0.25 J/m² behind: contact potential −0.23 eV and work of separation 2.59 J/m², with a bare work function of 4.04 eV for NbN and Nb–Sb nearest across (its joined cell's furthest atom, of Sb, moved 0.31 Å)"], "bonding": "shortest distance across 2.15 Å (N–Sc, the film's atom first); contacts within 1.17 times their covalent radii and 0.7 Å of both atoms' shortest: N–Sc 14.5 per nm² at 2.15–2.39 Å, Nb–Sc 2.9 per nm² at 2.81 Å, Nb–Sb 11.6 per nm² at 2.88–2.89 Å", "structure": {"cell_A": [[4.152, 4.152, 0.0], [-4.152, 4.152, 0.0], [0.0, 0.0, 35.84]], "symbols": "Sc Sb Sc Sb Sc Sb Sc Sb Sc Sb Sc Sb Sc Sb Sc Sb Nb N Nb N Nb N Nb N Nb N Nb N Nb N Nb N Nb N Nb N Nb N Nb N Nb N Nb N Nb N Nb N Nb N Nb N Nb N Nb N", "substrate_atoms": 16, "positions_from_the_learned_potential_A": [[2.07, 2.08, 7.12], [-0.0, 0.01, 6.82], [0.0, 0.0, 9.85], [2.08, 2.08, 9.94], [-2.06, 6.21, 12.81], [-4.14, 4.15, 12.86], [4.0, 4.29, 15.91], [-1.24, 5.37, 15.42], [-2.08, 2.08, 7.12], [-0.0, 4.16, 6.82], [0.0, 4.15, 9.85], [-2.08, 2.08, 9.94], [-2.05, 2.05, 12.74], [0.06, 4.09, 13.09], [0.81, 3.32, 16.46], [1.98, 6.31, 15.61], [3.4, 4.89, 29.02], [2.0, 6.29, 28.56], [-2.11, 4.17, 27.91], [2.55, 3.65, 27.38], [2.57, 5.72, 26.56], [1.0, 7.28, 26.17], [-3.12, 5.18, 25.34], [1.55, 4.66, 24.89], [1.56, 6.72, 24.07], [0.02, 8.27, 23.65], [0.03, 2.03, 22.81], [0.56, 5.66, 22.4], [0.56, 7.72, 21.55], [3.18, 5.11, 21.15], [-0.96, 3.02, 20.3], [-0.43, 6.64, 19.9], [3.71, 4.57, 19.0], [2.16, 6.13, 18.77], [-1.94, 3.98, 17.81], [2.78, 3.42, 17.46], [1.33, 2.81, 29.02], [-0.07, 4.21, 28.56], [-0.03, 6.24, 27.91], [0.48, 1.58, 27.38], [0.49, 3.64, 26.56], [-1.07, 5.2, 26.17], [-1.04, 7.25, 25.34], [-0.53, 2.58, 24.89], [-0.51, 4.65, 24.07], [-2.06, 6.19, 23.65], [2.11, 4.1, 22.81], [-1.52, 3.58, 22.4], [-1.5, 5.64, 21.56], [1.11, 3.03, 21.14], [1.11, 5.1, 20.3], [-2.5, 4.56, 19.91], [1.67, 2.46, 19.02], [0.13, 4.0, 18.6], [0.15, 6.08, 17.81], [0.72, 1.35, 17.46]], "relaxed_positions_A": [[2.07, 2.08, 7.12], [-0.0, 0.01, 6.82], [0.0, 0.0, 9.85], [2.08, 2.08, 9.94], [-2.04, 6.19, 12.81], [-4.11, 4.11, 12.85], [3.96, 4.33, 15.97], [-1.22, 5.36, 15.44], [-2.08, 2.08, 7.12], [-0.0, 4.16, 6.82], [0.0, 4.15, 9.85], [-2.08, 2.08, 9.94], [-2.01, 2.0, 12.77], [0.09, 4.06, 12.94], [0.87, 3.27, 16.5], [1.96, 6.33, 15.65], [3.38, 4.91, 29.07], [1.98, 6.31, 28.61], [-2.13, 4.19, 27.95], [2.53, 3.68, 27.43], [2.55, 5.75, 26.61], [0.98, 7.3, 26.22], [-3.14, 5.2, 25.38], [1.53, 4.69, 24.93], [1.54, 6.75, 24.11], [-0.0, 8.29, 23.69], [0.01, 2.05, 22.86], [0.54, 5.68, 22.44], [0.55, 7.74, 21.6], [3.16, 5.13, 21.19], [-0.98, 3.05, 20.36], [-0.44, 6.66, 19.94], [3.69, 4.6, 19.07], [2.15, 6.15, 18.83], [-1.96, 4.0, 17.87], [2.78, 3.44, 17.53], [1.31, 2.83, 29.07], [-0.09, 4.24, 28.61], [-0.05, 6.27, 27.95], [0.46, 1.6, 27.43], [0.47, 3.67, 26.61], [-1.09, 5.23, 26.22], [-1.06, 7.28, 25.38], [-0.55, 2.61, 24.93], [-0.53, 4.67, 24.11], [-2.08, 6.22, 23.69], [2.09, 4.13, 22.86], [-1.54, 3.6, 22.44], [-1.53, 5.66, 21.61], [1.09, 3.05, 21.19], [1.09, 5.12, 20.36], [-2.52, 4.58, 19.94], [1.66, 2.48, 19.08], [0.12, 4.01, 18.65], [0.14, 6.1, 17.87], [0.7, 1.36, 17.53]], "largest_force_eV_per_A": 0.035}, "notes_on_the_results": {"warnings": ["The joined cell has rearranged, moving an atom of Sc in ScSb by 1.4 Å, and another search could end elsewhere."]}, "run_times": ["structure search with the learned potential PET-MAD and D3 (56 atoms): 165 s on 16 vCPUs (AMD EPYC).", "r²SCAN+rVV10 relaxation of a slab in our DFT code, 5 runs (16 to 56 atoms): 29 to 177 s each on 16 vCPUs (AMD EPYC, Intel Xeon).", "r²SCAN+rVV10 single point of a slab in our DFT code, 5 runs (16 to 56 atoms): 12 to 118 s each on 16 vCPUs (AMD EPYC, Intel Xeon)."]}